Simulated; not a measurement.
{"formula": "RhPt9In2", "space_group": "P4/mmm", "property": "plasma frequency and Fermi velocity", "method": {"name": "r²SCAN", "program": "The DFT code and BoltzTraP2 26.3.1", "known_error": "In our tests on 28 metals, its plasma frequencies missed the measured ones by 13% in the median and were mostly too high, most of all in the magnets Fe and FeSn, at 1.7 and 2.6 times the measured."}, "notes": ["BoltzTraP2 interpolated the bands from 4608 irreducible k-points. The sums over the Fermi surface are at 300 K, without spin–orbit coupling. The plasma frequency is Drude's, unscreened. All electrons are taken to have one mean free path λ, which isn't calculated. Correlations that make electrons heavier are left out.", "These are the figures of the magnetic order that is given, and can change much with that order.", "The remaining notes are on the crystal's structure and ground state.", "The magnetic orders were compared without spin–orbit coupling, which is strong on Rh, and can change which is lowest.", "r²SCAN can give a metal moments that are too large, or that the real one lacks, and can choose the wrong order."], "values": {"plasma_frequency_eV": 3.91, "rms_fermi_velocity_1e5_m_per_s": 3.28, "resistivity_times_mean_free_path_1e-16_ohm_m2": 11.9, "lowest_plasma_frequency_eV": 3.44, "highest_plasma_frequency_eV": 4.13, "resistivity_times_mean_free_path_along_best_axis_1e-16_ohm_m2": 11.1, "resistivity_times_mean_free_path_along_worst_axis_1e-16_ohm_m2": 14.2, "spin_polarisation_of_current_percent": 6}, "structure": {"cell": {"a": 3.987, "c": 11.924}, "sites": [["Rh", "1a", 0, 0, 0], ["Pt", "1c", 0.5, 0.5, 0], ["Pt", "2e", 0, 0.5, 0.5], ["Pt", "2h", 0.5, 0.5, 0.3301], ["Pt", "4i", 0, 0.5, 0.1604], ["In", "2g", 0, 0, 0.331]], "relaxed_in": "r²SCAN", "starting_structure": "a calculated one from the Alexandria database"}, "ground_state": {"method": "r²SCAN", "program": "dft", "energy_above_hull_meV_per_atom": 16, "magnetic_order": "ferromagnetic"}, "notes_on_the_results": {"notes": ["The plasma frequency is 4.13 eV in the ab plane and 3.44 along c, with a root mean square of 3.91.", "The resistivity times λ is 11.1 × 10⁻¹⁶ Ω m² in the ab plane and 14.2 along c, with a harmonic mean of 11.9.", "The mean plasma frequency is 2.85 eV for the majority spin and 2.69 eV for the minority spin, which add in squares. In these sums the two spins have 0.39 and 0.47 states per eV and atom, with root-mean-square velocities of 3.53 and 3.05 × 10⁵ m/s. With one relaxation time, the current's spin polarisation is 6%, in favour of the majority spin."]}, "run_times": {"this_property": ["r²SCAN single point with band energies, 27 runs (12 atoms, 648 k-points, spin-polarised): from 27 s (bands at 384 k-points) to 2.1 min (bands at 320 k-points) on 16 vCPUs, summing to 26 min.", "BoltzTraP2, band interpolation and Boltzmann transport, 5 runs (12 atoms, 22 bands): from 5 s (50 irreducible k-points) to 31 s (1,734 irreducible k-points) on 4 vCPUs (AMD EPYC), summing to 60 s.", "BoltzTraP2, band interpolation and Boltzmann transport (12 atoms, 22 bands, 4,608 irreducible k-points): 1.9 min on 32 vCPUs (Intel Xeon).", "Together these used 8.1 vCPU-hours."]}}